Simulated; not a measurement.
{"series": "Mo(N(CH3)2)2* + O* → Mo(CH3NCH2)(N(CH3)2)* + OH*, on the clean faces of conductors", "what_changes": "the face", "about": "These values are gathered from the members' own records, and the series may have further members that aren't given here. A pair of members is compared in the methods that have both. The methods disagree on it if two put it in opposite orders, each by more than any stated margin, and it's otherwise too close to tell if one is within that margin. Signs are counted likewise. A percentage is null where the mean size is within the margin. Agreement between methods doesn't show that they're right.", "quantities": [{"quantity": "the reaction's energy, in eV", "methods_and_checks": ["Plane-wave PAW DFT. rev-vdW-DF2 made the structures and vibrations, from starts that learned potentials proposed, and r²SCAN+rVV10, optB88-vdW and RPBE are single points on those structures. optB88-vdW is close kin to rev-vdW-DF2, so their agreement shows little, and RPBE has no dispersion, so it binds large fragments too weakly. A star marks what is adsorbed. Each fragment is alone in its cell on a clean face, where a film that grows is crowded and rough. Energies are electronic, with no zero-point energy unless they say so. Against 9 binding energies of H, O and small molecules on Ru, Rh and Ir, derived from measurements, the mean absolute error was 0.33 eV (29% of the mean size) in rev-vdW-DF2, 0.49 (43%) in r²SCAN+rVV10, 0.33 (29%) in optB88-vdW and 0.29 (25%) in RPBE. In rev-vdW-DF2, all of them were too strong. RPBE's error is mostly that of NH₃ and two alkanes, which it binds too weakly or not at all. In rev-vdW-DF2, 7 differences between them of over 0.2 eV (0.61 on average) were 25% off, and 100% had the right sign. So rev-vdW-DF2 missed our pass mark (0.2 eV and 25%, with differences under 50% off and 85% right in sign). Trends between faces are barely tested. No measured case had a halogen, a precursor or a large ligand, or was on Mo or a compound. In all 26 whole reactions that were checked against tabulated enthalpies (of metal halides, carbonyls and RuO₄), all four methods put the way from the gaseous precursor to the film too far uphill, by a mean 1.6 to 1.9 eV a molecule (47% to 57% of the mean size). Their spread doesn't show this error, and how it's shared among the steps is unknown."], "members": [{"member": "Mo(110)", "rev-vdW-DF2": 0.35, "r²SCAN+rVV10": 0.29, "optB88-vdW": 0.48, "RPBE": 0.56}, {"member": "Mo(111)", "rev-vdW-DF2": 0.45, "r²SCAN+rVV10": 0.36, "optB88-vdW": 0.54, "RPBE": 0.41}, {"member": "Mo(321)", "rev-vdW-DF2": -0.12, "r²SCAN+rVV10": -0.15, "optB88-vdW": -0.09, "RPBE": -0.24}], "agreement": {"margin": 0.05, "all methods but RPBE": {"on_each_member's_sign": {"agree": 3, "disagree": 0}, "on_each_pair's_order": {"agree": 3, "disagree": 0}}, "all methods": {"on_each_member's_sign": {"agree": 3, "disagree": 0}, "on_each_pair's_order": {"agree": 2, "disagree": 1}}, "r²SCAN+rVV10 against rev-vdW-DF2": {"on_each_member's_sign": {"agree": 3, "disagree": 0}, "on_each_pair's_order": {"agree": 3, "disagree": 0}, "mean_difference": -0.06, "mean_absolute_difference_as_percent_of_the_mean_size": 19.6, "mean_absolute_difference_in_changes_between_members_as_percent_of_their_mean_size": 10.5}, "optB88-vdW against rev-vdW-DF2": {"on_each_member's_sign": {"agree": 3, "disagree": 0}, "on_each_pair's_order": {"agree": 3, "disagree": 0}, "mean_difference": 0.0833, "mean_absolute_difference_as_percent_of_the_mean_size": 27.2, "mean_absolute_difference_in_changes_between_members_as_percent_of_their_mean_size": 17.5}, "RPBE against rev-vdW-DF2": {"on_each_member's_sign": {"agree": 3, "disagree": 0}, "on_each_pair's_order": {"agree": 2, "disagree": 1}, "mean_difference": 0.0167, "mean_absolute_difference_as_percent_of_the_mean_size": 40.2, "mean_absolute_difference_in_changes_between_members_as_percent_of_their_mean_size": 57.9}}}, {"quantity": "the barrier, as the rise from the reactants to the highest of them, the top and the products, in eV", "methods_and_checks": ["Plane-wave PAW DFT. rev-vdW-DF2 made the structures and vibrations, from starts that learned potentials proposed, and r²SCAN+rVV10, optB88-vdW and RPBE are single points on those structures. optB88-vdW is close kin to rev-vdW-DF2, so their agreement shows little, and RPBE has no dispersion, so it binds large fragments too weakly. A star marks what is adsorbed. Each fragment is alone in its cell on a clean face, where a film that grows is crowded and rough. Energies are electronic, with no zero-point energy unless they say so. Against 15 barriers of small molecules on Ru, Rh, Ir and NiAl, derived from measurements (three are those of functionals that match molecular beams, one of them RPBE), the mean absolute error was 0.41 eV (46% of the mean size) in rev-vdW-DF2, 0.50 (55%) in r²SCAN+rVV10, 0.35 (39%) in optB88-vdW and 0.16 (18%) in RPBE. On average rev-vdW-DF2 put the 7 from the gas 0.56 eV (77%) too low, the 5 splittings on the surface 0.29 eV (31%) too low and the 3 recombinations 0.28 eV (22%) too high. In rev-vdW-DF2, 29 differences between them of over 0.2 eV (0.87 on average) were 58% off, and 86% had the right sign. So rev-vdW-DF2 missed our pass mark (0.2 eV and 25%, with differences under 50% off and 85% right in sign). RPBE met it. Trends between faces are barely tested. No measured case had a halogen, a precursor or a large ligand, or was on Mo or a silicide. In all 26 whole reactions that were checked against tabulated enthalpies (of metal halides, carbonyls and RuO₄), all four methods put the way from the gaseous precursor to the film too far uphill, by a mean 1.6 to 1.9 eV a molecule (47% to 57% of the mean size). Their spread doesn't show this error, and how it's shared among the steps is unknown."], "members": [{"member": "Mo(110)", "rev-vdW-DF2": 1.53, "r²SCAN+rVV10": 1.55, "optB88-vdW": 1.65, "RPBE": 1.73}, {"member": "Mo(111)", "rev-vdW-DF2": 0.9, "r²SCAN+rVV10": 0.93, "optB88-vdW": 0.95, "RPBE": 0.85}, {"member": "Mo(321)", "rev-vdW-DF2": 1.14, "r²SCAN+rVV10": 1.21, "optB88-vdW": 1.18, "RPBE": 1.11}], "agreement": {"margin": 0.05, "all methods but RPBE": {"on_each_member's_sign": {"agree": 3, "disagree": 0}, "on_each_pair's_order": {"agree": 3, "disagree": 0}}, "all methods": {"on_each_member's_sign": {"agree": 3, "disagree": 0}, "on_each_pair's_order": {"agree": 3, "disagree": 0}}, "r²SCAN+rVV10 against rev-vdW-DF2": {"on_each_member's_sign": {"agree": 3, "disagree": 0}, "on_each_pair's_order": {"agree": 3, "disagree": 0}, "mean_difference": 0.04, "mean_absolute_difference_as_percent_of_the_mean_size": 3.4, "mean_absolute_difference_in_changes_between_members_as_percent_of_their_mean_size": 7.9}, "optB88-vdW against rev-vdW-DF2": {"on_each_member's_sign": {"agree": 3, "disagree": 0}, "on_each_pair's_order": {"agree": 3, "disagree": 0}, "mean_difference": 0.07, "mean_absolute_difference_as_percent_of_the_mean_size": 5.9, "mean_absolute_difference_in_changes_between_members_as_percent_of_their_mean_size": 12.7}, "RPBE against rev-vdW-DF2": {"on_each_member's_sign": {"agree": 3, "disagree": 0}, "on_each_pair's_order": {"agree": 3, "disagree": 0}, "mean_difference": 0.04, "mean_absolute_difference_as_percent_of_the_mean_size": 7.8, "mean_absolute_difference_in_changes_between_members_as_percent_of_their_mean_size": 39.7}}}]}